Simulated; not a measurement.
{"formula": "Y3InC3", "space_group": "Pmma", "property": "relaxed structure and formation energy", "method": {"name": "r²SCAN", "program": "dft", "known_error": "On alloys and other crystals with few anions or none in our tests, it missed measured formation enthalpies by 0.05 eV per atom and volumes by 1.5% on average. Its competing phases and elements may have used any of our builds. Put on one zero, their energies agreed within 0.13 meV per atom in nine of ten, but about one magnetic run in fifty ended in another state."}, "notes": ["A learned potential took the relaxation's first steps, and DFT finished it. No distortion of lower symmetry was looked for, except any that an order of spins or orbitals brings, so the crystal may be unstable against one.", "The hull is built from a list of measured and predicted phases of these elements, in the same method. Most of those were relaxed by a learned potential and then loosely by DFT, which in a few left the potential's cell as it was.", "In our tests the cohesive energies of 22 transition metals missed by 0.4 eV per atom on average, and a compound carries its elements' errors in proportion.", "The states at the Fermi level are averaged over about 0.1 eV.", "A label such as Y1 counts that element's sites, in the structure's order.", "Our list of phases has no other structure of this formula, so none was compared."], "structure": {"cell": {"a": 7.11, "b": 3.585, "c": 10.278}, "sites": [["Y", "2e", 0.25, 0, 0.0399], ["Y", "4j", 0.0138, 0.5, 0.2915], ["In", "2e", 0.25, 0, 0.5049], ["C", "2e", 0.25, 0, 0.2806], ["C", "4j", 0.0074, 0.5, 0.9362]], "relaxed_in": "r²SCAN", "before_relaxation": {"source": "a guess, made by putting other elements into another crystal's structure, and relaxing or resizing it with learned potentials", "space_group": "Pmma", "cell": {"a": 7.149, "b": 3.58, "c": 10.211}, "sites": [["Y", "2e", 0.25, 0, 0.0393], ["Y", "4j", 0.0161, 0.5, 0.2921], ["In", "2e", 0.25, 0, 0.5069], ["C", "2e", 0.25, 0, 0.2809], ["C", "4j", 0.0067, 0.5, 0.9357]]}}, "values": {"formation_energy_eV_per_atom": -0.518, "energy_above_hull_meV_per_atom": 21, "cohesive_energy_eV_per_atom": 5.89, "band_gap_eV": 0.0, "states_at_fermi_level_per_eV_per_atom": 0.28, "unenhanced_sommerfeld_coefficient_mJ_per_K2_per_mol_of_atoms": 0.67, "density_g_per_cm3": 5.29, "volume_Å3_per_atom": 18.71, "magnetic_order": "none", "dimensions_of_bonding": 3, "is_polar": false, "nearest_neighbours_Å": {"C–C": 1.32, "In–C": 2.31, "Y–C": 2.35}, "neighbours": {"Y1": "9 C (1 at 2.47, 4 at 2.57 and 4 at 2.71 Å) and 8 Y (4 at 3.57, 2 at 3.59 and 2 at 3.65 Å)", "Y2": "3 C (1 at 2.35 and 2 at 2.46 Å), 4 In (2 at 3.29 and 2 at 3.33 Å) and 5 Y (1 at 3.36, 2 at 3.57 and 2 at 3.59 Å)", "In": "1 C at 2.31 Å and 8 Y (4 at 3.29 and 4 at 3.33 Å)", "C1": "1 In at 2.31 Å and 5 Y (4 at 2.46 and 1 at 2.47 Å)", "C2": "1 C at 1.32 Å and 5 Y (1 at 2.35, 2 at 2.57 and 2 at 2.71 Å)"}, "shortest_distances_of_other_pairs_Å": {"In–In": 3.56}, "lowest_mixture_of_other_formulas": [{"formula": "Y4C7", "space_group": "P2_1/c", "share_of_atoms": 0.589, "formation_energy_eV_per_atom": -0.451, "structure_is_from": "the Materials Project"}, {"formula": "Y3InC", "space_group": "Pm-3m", "share_of_atoms": 0.268, "formation_energy_eV_per_atom": -0.691, "structure_is_from": "the Materials Project"}, {"formula": "Y3In5", "space_group": "Pnma", "share_of_atoms": 0.143, "formation_energy_eV_per_atom": -0.621, "structure_is_from": "the Materials Project"}], "energy_above_that_mixture_meV_per_atom": 21}, "notes_on_the_results": {"notes": ["Through its 9 C, Y1 shares faces with 4 Y, edges with 8 Y, and corners with 4 Y. Through its 3 C, Y2 shares edges with 3 Y, and corners with 6 Y (Y–C–Y 94 to 175°). That count leaves out In.", "The formation energy is relative to hcp Y (ferromagnetic in r²SCAN, unlike the real metal; the moments lower that metal by about 40 meV per Y atom), tetragonal In and graphite.", "The relaxed crystal is itself among the listed phases, one built by analogy with a form of Y₃AlC₃.", "No lower state came from starting with parallel spins.", "Its electrons could fill whole bands, but these overlap the next by at least 1.40 eV."]}, "run_times": {"relaxation_and_ground_state": ["The learned potential PET-MAD, first guess at the structure, which DFT may not use (14 atoms): 13 s on 4 vCPUs (Intel Xeon).", "r²SCAN single point, 4 runs (14 atoms): from 14 s (120 k-points, light settings) to 26 s (120 k-points, spin-polarised, light settings) on 4 vCPUs (AMD EPYC), summing to 79 s.", "r²SCAN single point (14 atoms, 336 k-points): 9 s on 16 vCPUs (AMD EPYC).", "r²SCAN relaxation (14 atoms, 162 k-points, 5 steps): 9 s on 16 vCPUs (Intel Xeon).", "r²SCAN single point with band energies (14 atoms, 180 k-points, bands at 170 k-points): 11 s on 16 vCPUs (AMD EPYC).", "Together these used 14 vCPU-minutes."]}}